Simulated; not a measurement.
{"formula": "K3SrAm2O6", "space_group": "C2/m", "property": "band gap", "method": {"name": "HSE06, without phonons or spin–orbit coupling", "program": "our DFT code", "known_error": "We have no test on such magnets, and in our tests on four magnetic dioxides of actinides HSE06 missed the measured gap by 0.3 eV on average."}, "notes": ["With americium this gap may depend on the code: in our one test, of its diiodide, VASP's was 0.4 eV narrower than our DFT code's.", "HSE06 with spin–orbit coupling isn't set up here for magnets.", "Spin–orbit coupling, which is left out, splits a partly filled f shell, and may change this gap markedly.", "Coordinates of k are in the reciprocal axes of the conventional cell.", "The remaining notes are on the crystal's structure and ground state.", "Nearly all the compounds of Am from which the hull is built are copies of like elements' compounds, so a missing competing phase is likelier than usual.", "A partly filled 5f shell has several states in r²SCAN, and a calculation can end in one that is up to 0.1 eV per atom above the lowest, with another gap and another ranking of the magnetic orders. In our tests against measurement, r²SCAN bound trivalent americium too weakly, by about 0.8 eV for each Am atom, and tetravalent by 0.4. So it can make americium divalent where it really isn't.", "r²SCAN can give a metal moments that are too large, or that the real one lacks, and can choose the wrong order."], "caution": "The crystal's structure or ground state is in some doubt; see the notes after the results.", "values": {"band_gap_eV": 0.4, "gap_type": "direct", "valence_top_at": "zone-boundary point k = (0, 1, 0.5)", "conduction_bottom_at": "zone-boundary point k = (0, 1, 0.5)", "least_direct_gap_eV": 0.4, "band_gap_with_spin_orbit_eV": null}, "structure": {"cell": {"a": 6.284, "b": 10.715, "c": 6.531, "beta": 109.24}, "sites": [["K", "2a", 0, 0, 0], ["K", "4g", 0, 0.3362, 0], ["Sr", "2d", 0, 0.5, 0.5], ["Am", "4h", 0, 0.1676, 0.5], ["O", "4i", 0.2038, 0, 0.6863], ["O", "8j", 0.2375, 0.3189, 0.6921]], "relaxed_in": "r²SCAN", "starting_structure": "a guess, made by putting other elements into another crystal's structure, with its cell estimated from like compounds, by learned potentials and a fit to DFT's volumes"}, "ground_state": {"method": "r²SCAN", "program": "our DFT code", "energy_above_hull_meV_per_atom": 0, "band_gap_eV": 0.0, "band_gap_with_spin_orbit_eV": 0.0, "magnetic_order": "ferromagnetic", "kind_of_order_is_decided_in_this_method": false}, "notes_on_the_results": {"notes": ["Both edges belong to the majority spin.", "The remaining notes are on the crystal's structure and ground state.", "The ground state's moments on americium are the spins alone, without the orbital moments that spin–orbit coupling brings. The real moments on americium, and their order, may be quite different, or they may vanish.", "The magnetic order is undecided, since the lowest states are too close to rank with confidence.", "r²SCAN puts the filled 5f levels of americium too high and the empty ones too low, which can close a gap, and then makes its magnetic order unreliable. Such salts are usually insulators, so the real crystal may well have a gap.", "Spin–orbit coupling takes the ground state's density of states at the Fermi level from 0.08 to 0.11 per eV per atom."]}, "run_times": {"this_property": ["Our DFT code, HSE06 single point with band energies, 3 runs (12 atoms, 84 k-points, spin-polarised): from 7.8 min (bands at 4 k-points) to 11 min (bands at 5 k-points) on 16 vCPUs (Intel Xeon), summing to 28 min.", "Our DFT code, PBEsol+U single point, 2 runs (12 atoms, 18 k-points, spin-polarised): 12 to 14 s each on 4 vCPUs (Intel Xeon).", "Our DFT code, PBEsol+U search for the lowest filling of the orbitals (12 atoms, 18 k-points, spin-polarised, light settings): 32 s on 4 vCPUs (Intel Xeon).", "Together these used 7.6 vCPU-hours."]}}